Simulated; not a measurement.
{"material": "bilayer CoCl₂O₈", "family": "bilayers of layered halides, oxides and other crystals", "design": {"layer": "CoCl2O8"}, "joint": "bilayer CoCl₂O₈", "method": "Two layers in vacuum, at 0 K, with their atoms and lattice relaxed in r²SCAN+rVV10 (PAW, 500 eV, and 700 eV for the lattice). They are also pressed up to 1.2 Å closer and relaxed again, and the lower minimum is kept. Stiffnesses are those between the layers' centres of mass, with each plane of atoms free to move as a whole, and that for shear is the mean of two directions. The parted layers keep the joint's lattice. Where a crystal has two unlike gaps that alternate, only one is calculated. Band gaps are found on a k-mesh, where any spin–orbit shift is r²SCAN's, and any shift to HSE06 is interpolated from a mesh that may be coarser. Energies and forces have no spin–orbit coupling or dipole correction. No other stacking, magnetic order or charge-density wave is sought.", "check_against_measurements": {"summary": "The gap was compared with those of 43 bulk crystals (Crystallography Open Database), 36 of them with halogens outermost. On the 40 that gave a value it was 0.02 Å too wide on average, and 0.11 Å off in a change between two of them, against 1.0 Å for predicting none. Only three had gaps under 2 Å, which came out about 0.16 Å too narrow, and without them the error is 0.09 Å against 0.46. All but one had at most 8 atoms in a layer's cell, as only half of the list does. The comparison leaves out hydroxides, which are unchecked, and five layers with pnictogens outermost that had been compared earlier, one of which was 1.1 Å wider than its bulk crystal. The stiffnesses were compared with 13 crystals' each, nearly all from a bulk crystal's elastic constants or vibrations, which needn't be a bilayer's. A change in the shear stiffness was off by a factor of 2.3, against 2.7 for predicting none, and one in the normal stiffness by a factor of 2.6, which is no better than predicting none. Without that same pnictogen the factors are 1.5 and 1.9. The work of separation is unchecked.", "properties": {"gap between the layers": {"bar": "met", "least_change_taken_as_resolved": "0.35 Å"}}, "failed": {"normal stiffness": "an error in a change of 0.96 in the logarithm, against a bar of 0.25 and 0.88 for predicting no change"}}, "start": "The layers began as they lie in a library's structure of the crystal, in space group 148, which a learned potential had relaxed. Their gap began at 0.88 Å. Once relaxed, they were pressed 1.2 Å closer and relaxed again, which led to the same energy, within 0.002 J/m².", "spins": "The spins began parallel. In one layer as it began, they lower the cell's energy by 2.03 eV. The cell's moment is 6.00 μB.", "k_mesh": [13, 13], "values": {"normal_stiffness_GPa_per_nm": 45.1, "breathing_mode_per_cm": 34.1, "breathing_mode_share_of_rigid_motion": 1.0, "shear_stiffness_GPa_per_nm": 54.2, "shear_modes_per_cm": [37.0, 37.1], "gap_between_outermost_nuclei_angstrom": 0.712, "nearest_atoms": "O–O", "nearest_distance_angstrom": 2.84, "work_of_separation_J_per_m2": 0.192, "rigid_pull_angstrom_and_J_per_m2": [[-0.3615, 0.0552], [-0.1815, 0.0105], [-0.0015, 0.0], [0.1785, 0.006], [0.3585, 0.0189], [0.5385, 0.0342], [0.7185, 0.0497], [0.8985, 0.0647], [1.0785, 0.0788]], "one_layer_as_it_lies_in_the_joint": {"method": "HSE06 without spin–orbit coupling", "band_gap_eV": 4.93}, "bilayer": {"method": "HSE06 without spin–orbit coupling", "band_gap_eV": 4.92}}, "structure_before_relaxing": {"lattice_angstrom": [[4.8084, 0.0, 0.0], [-2.4042, 4.1642, 0.0], [0.0, 0.0, 29.16]], "symbols": ["Co", "Cl", "O", "O", "Cl", "O", "O", "O", "O", "O", "O", "Co", "Cl", "O", "O", "Cl", "O", "O", "O", "O", "O", "O"], "positions_angstrom": [[0.0, 0.0, 11.006], [2.404, 1.388, 12.738], [3.772, 1.313, 12.224], [0.749, 3.924, 9.789], [0.0, 2.776, 9.275], [1.785, 2.61, 12.224], [-1.368, 2.851, 9.789], [0.619, 1.554, 9.789], [1.656, 0.241, 12.224], [2.404, 1.388, 14.138], [0.0, 2.776, 7.875], [2.404, 1.388, 18.154], [0.0, 2.776, 19.885], [1.368, 2.702, 19.371], [0.749, 1.147, 16.936], [0.0, 0.0, 16.422], [-0.619, 3.998, 19.371], [3.44, 0.075, 16.936], [3.024, 2.942, 16.936], [-0.749, 1.629, 19.371], [0.0, 2.776, 21.285], [0.0, 0.0, 15.022]], "layer": [0, 0, 0, 0, 0, 0, 0, 0, 0, 0, 0, 1, 1, 1, 1, 1, 1, 1, 1, 1, 1, 1]}, "structure": {"lattice_angstrom": [[4.7649, 0.0, 0.0], [-2.3824, 4.1265, 0.0], [0.0, 0.0, 29.16]], "symbols": ["Co", "Cl", "O", "O", "Cl", "O", "O", "O", "O", "O", "O", "Co", "Cl", "O", "O", "Cl", "O", "O", "O", "O", "O", "O"], "positions_angstrom": [[0.0, 0.0, 11.088], [2.382, 1.375, 12.819], [3.753, 1.33, 12.302], [0.73, 3.913, 9.866], [0.0, 2.751, 9.346], [1.736, 2.585, 12.302], [-1.371, 2.802, 9.866], [0.641, 1.538, 9.866], [1.658, 0.211, 12.302], [2.382, 1.375, 14.225], [0.0, 2.751, 7.941], [2.382, 1.375, 18.074], [0.0, 2.751, 19.815], [1.371, 2.7, 19.296], [0.725, 1.164, 16.86], [0.0, 0.0, 16.343], [-0.641, 3.964, 19.296], [3.394, 0.045, 16.86], [3.028, 2.917, 16.86], [-0.73, 1.589, 19.296], [0.0, 2.751, 21.221], [0.0, 0.0, 14.937]], "layer": [0, 0, 0, 0, 0, 0, 0, 0, 0, 0, 0, 1, 1, 1, 1, 1, 1, 1, 1, 1, 1, 1]}, "run_times": ["r²SCAN+rVV10 single points, 2 runs (11 atoms): 11 to 12 s each on 16 vCPUs (AMD EPYC).", "r²SCAN+rVV10 relaxation of the lattice in the DFT code, 2 runs (22 atoms): 247 to 411 s each on 16 vCPUs (AMD EPYC).", "r²SCAN+rVV10 relaxation, 3 runs (11 to 22 atoms): 23 to 77 s each on 16 vCPUs (AMD EPYC).", "r²SCAN+rVV10 single points, 90 runs (22 atoms): 18 to 615 s each on 16 vCPUs (AMD EPYC, Intel Xeon).", "r²SCAN+rVV10 band edges, 4 runs (11 to 22 atoms): 17 to 99 s each on 16 vCPUs (AMD EPYC, Intel Xeon).", "HSE06 band edges, 2 runs (11 to 22 atoms): 365 to 1,115 s each on 16 vCPUs (AMD EPYC)."]}